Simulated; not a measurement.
{"series": "Ions by the loss of F from WHFₙ, in the gas", "what_changes": "the number of F ligands, n", "about": "These values are gathered from the members' own records, and the series may have further members that aren't given here. A pair of members is compared in the methods that have both. The methods disagree on it if two put it in opposite orders, each by more than any stated margin, and it's otherwise too close to tell if one is within that margin. Signs are counted likewise. A percentage is null where the mean size is within the margin. Agreement between methods doesn't show that they're right.", "quantities": [{"quantity": "the threshold at 0 K of dissociative attachment, with the electron on what is lost, in eV", "methods_and_checks": ["A threshold is the least energy that an electron has to bring for the parts at rest, with no barrier or resonance calculated, and a negative one means that the step gives out energy. Single points in PySCF, in a triple-zeta basis with diffuse functions (quadruple zeta for CCSD(T)), on ωB97X-D3(BJ) structures, with a shared spin–orbit shift and, unless the value is vertical, zero-point energy. A member may never have been made. Each ion has the lowest form that any start reached. Other isomers weren't searched for, and may lie lower. Thresholds of attachment aren't checked against measurements."], "members": [{"member": "e⁻ + WHF → WH + F⁻", "ωB97M-V": 2.38, "PBE0-D3(BJ)": 2.27, "r²SCAN-D4": 2.39, "B2GP-PLYP-D3(BJ)": 2.33, "CCSD(T)": 2.25}, {"member": "e⁻ + WHF2 → WHF + F⁻", "note": "The doublet of WHF2 lies too close to its quartet to be sure of its spin.", "ωB97M-V": 2.55, "PBE0-D3(BJ)": 2.53, "r²SCAN-D4": 2.62, "B2GP-PLYP-D3(BJ)": 2.55, "CCSD(T)": 2.5}, {"member": "e⁻ + WHF3 → WHF2 + F⁻", "note": "The doublet of WHF2 lies too close to its quartet to be sure of its spin.", "ωB97M-V": 2.27, "PBE0-D3(BJ)": 2.23, "r²SCAN-D4": 2.38, "B2GP-PLYP-D3(BJ)": 2.23, "CCSD(T)": 2.18}, {"member": "e⁻ + WHF4 → WHF3 + F⁻", "ωB97M-V": 1.55, "PBE0-D3(BJ)": 1.6, "r²SCAN-D4": 1.84, "B2GP-PLYP-D3(BJ)": 1.57, "CCSD(T)": 1.54}, {"member": "e⁻ + WHF5 → WHF4 + F⁻", "ωB97M-V": 0.89, "PBE0-D3(BJ)": 1.08, "r²SCAN-D4": 1.4, "B2GP-PLYP-D3(BJ)": 0.97, "CCSD(T)": 0.92}], "agreement": {"margin": 0.05, "all methods": {"on_each_member's_sign": {"agree": 5, "disagree": 0}, "on_each_pair's_order": {"agree": 9, "disagree": 0, "too_close_to_tell": 1}}, "PBE0-D3(BJ) against ωB97M-V": {"on_each_member's_sign": {"agree": 5, "disagree": 0}, "on_each_pair's_order": {"agree": 9, "disagree": 0, "too_close_to_tell": 1}, "mean_difference": 0.014, "mean_absolute_difference_as_percent_of_the_mean_size": 4.3, "mean_absolute_difference_in_changes_between_members_as_percent_of_their_mean_size": 16.6}, "r²SCAN-D4 against ωB97M-V": {"on_each_member's_sign": {"agree": 5, "disagree": 0}, "on_each_pair's_order": {"agree": 9, "disagree": 0, "too_close_to_tell": 1}, "mean_difference": 0.198, "mean_absolute_difference_as_percent_of_the_mean_size": 10.3, "mean_absolute_difference_in_changes_between_members_as_percent_of_their_mean_size": 29.4}, "B2GP-PLYP-D3(BJ) against ωB97M-V": {"on_each_member's_sign": {"agree": 5, "disagree": 0}, "on_each_pair's_order": {"agree": 10, "disagree": 0}, "mean_difference": 0.002, "mean_absolute_difference_as_percent_of_the_mean_size": 2.0, "mean_absolute_difference_in_changes_between_members_as_percent_of_their_mean_size": 7.7}, "CCSD(T) against ωB97M-V": {"on_each_member's_sign": {"agree": 5, "disagree": 0}, "on_each_pair's_order": {"agree": 10, "disagree": 0}, "mean_difference": -0.05, "mean_absolute_difference_as_percent_of_the_mean_size": 3.2, "mean_absolute_difference_in_changes_between_members_as_percent_of_their_mean_size": 9.6}}}, {"quantity": "the threshold at 0 K of dissociative ionisation, in eV", "methods_and_checks": ["A threshold is the least energy that an electron has to bring for the parts at rest, with no barrier or resonance calculated, and a negative one means that the step gives out energy. Single points in PySCF, in a triple-zeta basis with diffuse functions (quadruple zeta for CCSD(T)), on ωB97X-D3(BJ) structures, with a shared spin–orbit shift and, unless the value is vertical, zero-point energy. A member may never have been made. Each ion has the lowest form that any start reached. Other isomers weren't searched for, and may lie lower. The check that follows covers only the members that are marked as within it. On 16 measured thresholds of dissociative ionisation (of halomethanes, three hydrides and three carbonyls), ωB97M-V is off by a mean of 0.25 eV (2.1%), which passes the limit of 3% that was set beforehand, as do its trends."], "members": [{"member": "e⁻ + WHF → WH⁺ + F + 2 e⁻", "ωB97M-V": 13.63, "PBE0-D3(BJ)": 13.61, "r²SCAN-D4": 13.88, "B2GP-PLYP-D3(BJ)": 13.59, "CCSD(T)": 13.57}, {"member": "e⁻ + WHF2 → WHF⁺ + F + 2 e⁻", "note": "The doublet of WHF2 lies too close to its quartet to be sure of its spin.", "ωB97M-V": 14.15, "PBE0-D3(BJ)": 14.1, "r²SCAN-D4": 14.23, "B2GP-PLYP-D3(BJ)": 14.15, "CCSD(T)": 14.14}, {"member": "e⁻ + WHF3 → WHF2⁺ + F + 2 e⁻", "ωB97M-V": 13.81, "PBE0-D3(BJ)": 13.68, "r²SCAN-D4": 13.79, "B2GP-PLYP-D3(BJ)": 13.73, "CCSD(T)": 13.71}, {"member": "e⁻ + WHF4 → WHF3⁺ + F + 2 e⁻", "ωB97M-V": 13.55, "PBE0-D3(BJ)": 13.43, "r²SCAN-D4": 13.58, "B2GP-PLYP-D3(BJ)": 13.51, "CCSD(T)": 13.54}, {"member": "e⁻ + WHF5 → WHF4⁺ + F + 2 e⁻", "ωB97M-V": 13.27, "PBE0-D3(BJ)": 13.18, "r²SCAN-D4": 13.36, "B2GP-PLYP-D3(BJ)": 13.22, "CCSD(T)": 13.25}], "agreement": {"margin": 0.05, "all methods": {"on_each_member's_sign": {"agree": 5, "disagree": 0}, "on_each_pair's_order": {"agree": 8, "disagree": 1, "too_close_to_tell": 1}}, "PBE0-D3(BJ) against ωB97M-V": {"on_each_member's_sign": {"agree": 5, "disagree": 0}, "on_each_pair's_order": {"agree": 10, "disagree": 0}, "mean_difference": -0.082, "mean_absolute_difference_as_percent_of_the_mean_size": 0.6, "mean_absolute_difference_in_changes_between_members_as_percent_of_their_mean_size": 14.4}, "r²SCAN-D4 against ωB97M-V": {"on_each_member's_sign": {"agree": 5, "disagree": 0}, "on_each_pair's_order": {"agree": 9, "disagree": 1}, "mean_difference": 0.086, "mean_absolute_difference_as_percent_of_the_mean_size": 0.7, "mean_absolute_difference_in_changes_between_members_as_percent_of_their_mean_size": 29.7}, "B2GP-PLYP-D3(BJ) against ωB97M-V": {"on_each_member's_sign": {"agree": 5, "disagree": 0}, "on_each_pair's_order": {"agree": 10, "disagree": 0}, "mean_difference": -0.042, "mean_absolute_difference_as_percent_of_the_mean_size": 0.3, "mean_absolute_difference_in_changes_between_members_as_percent_of_their_mean_size": 8.4}, "CCSD(T) against ωB97M-V": {"on_each_member's_sign": {"agree": 5, "disagree": 0}, "on_each_pair's_order": {"agree": 9, "disagree": 0, "too_close_to_tell": 1}, "mean_difference": -0.04, "mean_absolute_difference_as_percent_of_the_mean_size": 0.3, "mean_absolute_difference_in_changes_between_members_as_percent_of_their_mean_size": 11.4}}}, {"quantity": "the threshold at 0 K of dissociative attachment, with the electron on what remains, in eV", "methods_and_checks": ["A threshold is the least energy that an electron has to bring for the parts at rest, with no barrier or resonance calculated, and a negative one means that the step gives out energy. Single points in PySCF, in a triple-zeta basis with diffuse functions (quadruple zeta for CCSD(T)), on ωB97X-D3(BJ) structures, with a shared spin–orbit shift and, unless the value is vertical, zero-point energy. A member may never have been made. Each ion has the lowest form that any start reached. Other isomers weren't searched for, and may lie lower. Thresholds of attachment aren't checked against measurements."], "members": [{"member": "e⁻ + WHF → WH⁻ + F", "note": "In the reference determinant of B2GP-PLYP-D3(BJ), WH⁻ is a mixture of spins (⟨S²⟩ is 6.48, against 6.00 for a pure quintet), which makes B2GP-PLYP-D3(BJ) less sure.", "ωB97M-V": 4.72, "PBE0-D3(BJ)": 4.74, "r²SCAN-D4": 4.93, "B2GP-PLYP-D3(BJ)": 4.85, "CCSD(T)": 4.58}, {"member": "e⁻ + WHF2 → WHF⁻ + F", "note": "The methods disagree on the spin of WHF⁻: the sextet is lower in PBE0-D3(BJ) and r²SCAN-D4, by up to 0.13 eV. The relaxed WHF⁻ is taken as the quartet in every method. The doublet of WHF2 lies too close to its quartet to be sure of its spin.", "ωB97M-V": 4.64, "PBE0-D3(BJ)": 4.75, "r²SCAN-D4": 4.97, "B2GP-PLYP-D3(BJ)": 4.78, "CCSD(T)": 4.59}, {"member": "e⁻ + WHF3 → WHF2⁻ + F", "note": "The singlet of WHF2⁻ lies too close to its triplet to be sure of its spin.", "ωB97M-V": 4.41, "PBE0-D3(BJ)": 4.44, "r²SCAN-D4": 4.63, "B2GP-PLYP-D3(BJ)": 4.42, "CCSD(T)": 4.3}, {"member": "e⁻ + WHF4 → WHF3⁻ + F", "note": "The methods disagree on the spin of WHF3⁻: the quartet is lower in PBE0-D3(BJ), by up to 0.02 eV. The relaxed WHF3⁻ is taken as the doublet in every method.", "ωB97M-V": 3.4, "PBE0-D3(BJ)": 3.55, "r²SCAN-D4": 3.84, "B2GP-PLYP-D3(BJ)": 3.48, "CCSD(T)": 3.34}, {"member": "e⁻ + WHF5 → WHF4⁻ + F", "ωB97M-V": 1.85, "PBE0-D3(BJ)": 2.05, "r²SCAN-D4": 2.6, "B2GP-PLYP-D3(BJ)": 2.04, "CCSD(T)": 1.87}], "agreement": {"margin": 0.05, "all methods": {"on_each_member's_sign": {"agree": 5, "disagree": 0}, "on_each_pair's_order": {"agree": 9, "disagree": 0, "too_close_to_tell": 1}}, "PBE0-D3(BJ) against ωB97M-V": {"on_each_member's_sign": {"agree": 5, "disagree": 0}, "on_each_pair's_order": {"agree": 9, "disagree": 0, "too_close_to_tell": 1}, "mean_difference": 0.102, "mean_absolute_difference_as_percent_of_the_mean_size": 2.7, "mean_absolute_difference_in_changes_between_members_as_percent_of_their_mean_size": 6.9}, "r²SCAN-D4 against ωB97M-V": {"on_each_member's_sign": {"agree": 5, "disagree": 0}, "on_each_pair's_order": {"agree": 9, "disagree": 0, "too_close_to_tell": 1}, "mean_difference": 0.39, "mean_absolute_difference_as_percent_of_the_mean_size": 10.3, "mean_absolute_difference_in_changes_between_members_as_percent_of_their_mean_size": 18.6}, "B2GP-PLYP-D3(BJ) against ωB97M-V": {"on_each_member's_sign": {"agree": 5, "disagree": 0}, "on_each_pair's_order": {"agree": 10, "disagree": 0}, "mean_difference": 0.11, "mean_absolute_difference_as_percent_of_the_mean_size": 2.9, "mean_absolute_difference_in_changes_between_members_as_percent_of_their_mean_size": 6.0}, "CCSD(T) against ωB97M-V": {"on_each_member's_sign": {"agree": 5, "disagree": 0}, "on_each_pair's_order": {"agree": 9, "disagree": 0, "too_close_to_tell": 1}, "mean_difference": -0.068, "mean_absolute_difference_as_percent_of_the_mean_size": 2.0, "mean_absolute_difference_in_changes_between_members_as_percent_of_their_mean_size": 5.4}}}]}